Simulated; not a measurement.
{"formula": "RbHf2Br9", "space_group": "P2/c", "property": "lattice thermal conductivity", "of": {"temperature_K": 600}, "method": {"name": "the phonons' Boltzmann equation with three-phonon, four-phonon and isotope scattering, and wave-like tunnelling between branches, on forces from r²SCAN+rVV10", "program": "The DFT code, phono3py 4.13 and FourPhonon 1.3, with our own scripts for the force constants", "known_error": "In our tests near 300 K, some in PBEsol, crystals that were too anharmonic for this method or had imaginary modes came out at 0.3 to 4 times the measured value."}, "notes": ["The crystal is taken as perfectly ordered, and any mixing of its elements on one kind of site, as in a solid solution, would usually lower the conductivity, and greatly if their masses differ widely.", "An element's sites are numbered in the order in which the structure lists them.", "Wavevectors q are in the reciprocal axes of the conventional cell.", "The values leave out spin–orbit coupling.", "The remaining notes are on the crystal's structure and ground state.", "The gap of a halide in r²SCAN+rVV10 is typically 25 to 35% too narrow, by our tests."], "caution": "Some of these results are doubtful; see the notes after them.", "structure": {"cell": {"a": 9.884, "b": 6.639, "c": 12.816, "beta": 112.66}, "sites": [["Rb", "2e", 0, 0.0885, 0.25], ["Hf", "4g", 0.3222, 0.2433, 0.6315], ["Br", "2f", 0.5, 0.4535, 0.25], ["Br", "4g", 0.1034, 0.3977, 0.6552], ["Br", "4g", 0.2001, 0.0884, 0.0548], ["Br", "4g", 0.2904, 0.4007, 0.4469], ["Br", "4g", 0.4124, 0.0873, 0.8464]], "relaxed_in": "r²SCAN+rVV10", "starting_structure": "a calculated one from the Materials Project"}, "values": {"conductivity_W_per_m_K": null}, "ground_state": {"method": "r²SCAN+rVV10", "program": "dft", "energy_above_hull_meV_per_atom": 3, "magnetic_order": "none"}, "notes_on_the_results": {"notes": ["The conductivity isn't settled, since at 600 K the calculated widths of its phonons are on average 19.3% of their frequencies, counting none as over 100%, and we trust this perturbation theory only up to 8%. Without four-phonon scattering, whose calculated rates are unsure once they are so high, the mean width would be 9.6%. The fitted force constants give no imaginary phonon.", "The solution itself came to 0.20 W/(m K), as a mean over directions. That and the figures below may be far off, and count as no values. In our tests, crystals that were too anharmonic mostly came out at 0.4 to 0.9 times their measured conductivities, but CuI at 4 times. The force constants were fitted to the forces in 70 randomly displaced supercells, with Born charges found by perturbation theory with r²SCAN.", "By direction, the solution came to 0.20 W/(m K) along a, 0.17 along b and 0.20 along c, and its principal values are 0.17, 0.18 and 0.24. The lowest lies along b.", "The heat capacity is 1.27 MJ/(m³ K). In displacements as large as classical thermal motion's, the cubic forces are 28% of the harmonic ones. The strongest bonds set that figure, which says little of a loosely held atom. Over all the modes, most of which carry little heat, the phonons' widths are on average 19.3% of their frequencies, and would be 9.6% without four-phonon scattering. Four-phonon collisions make 30% of the scattering of those that carry the heat.", "Half of the heat is carried by phonons below 18 cm⁻¹, and nine tenths below 98, in a spectrum that reaches 251 and whose widest gap runs from 131 to 155. Half is carried by free paths of over 3.5 nm, in modes that hold 0.62% of the heat capacity. Half is carried by phonons that are faster than 1.1 km/s, and half by those that live longer than 2.8 ps. These medians follow whichever modes still carry the heat, so more scattering can raise them.", "By frequency, in steps of 25 cm⁻¹ from zero, the shares of the heat are 73, 13, 2, 2, 0, 0, 3, 0, 2 and 5%. By branch, counted from the lowest at each wavevector, the first 6 carry 21, 28, 23, 4, 3 and 2%, and the other 66 together 19%.", "These are the 8 modes with the largest shares of the heat on this mesh of 225 wavevectors, each with its number of equivalent wavevectors, its frequency, speed and lifetime, and their joint share: branch 2 at q = (1/5, 0, −1/5), ×2, 9 cm⁻¹, 1.5 km/s, 14 ps, 4.0%; branch 3 at q = (0, 1/9, 1/5), ×4, 17 cm⁻¹, 2.0 km/s, 4.5 ps, 3.3%; branch 2 at q = (0, 1/9, 0), ×2, 7 cm⁻¹, 1.2 km/s, 21 ps, 3.3%; branch 3 at q = (0, 1/9, 0), ×2, 12 cm⁻¹, 2.0 km/s, 6.8 ps, 2.9%; branch 3 at q = (1/5, 0, 0), ×2, 17 cm⁻¹, 2.2 km/s, 4.1 ps, 2.6%; branch 2 at q = (0, 0, 1/5), ×2, 9 cm⁻¹, 1.5 km/s, 9.9 ps, 2.4%; branch 3 at q = (0, 0, 1/5), ×2, 13 cm⁻¹, 2.2 km/s, 4.5 ps, 2.4%; branch 1 at q = (1/5, 1/9, −1/5), ×4, 11 cm⁻¹, 1.2 km/s, 7.4 ps, 2.3%. The modes nearest Γ also stand for the longer waves that the mesh misses, so their shares, and those of the lowest frequencies, depend on the mesh. The four-phonon rates are sampled at random, so the lifetime and share of a mode that is scattered mostly that way can be far off.", "It would be 22% higher without four-phonon scattering, the same with one isotope of each element, and the same by relaxation times. Tunnelling between modes gives 63% of it, or 0.12 W/(m K), which is left out of the shares of the heat above. Our own correction for the longest sound waves, which phono3py's mesh samples poorly, gives 6% of the conductivity. In grains of 100 nm, whose walls scatter every phonon, it is 0.19 W/(m K), or 95% as much. That includes 0.12 W/(m K) of tunnelling, which was calculated again with the walls' scattering added to the modes' widths. Of the heat in those grains, tunnelling aside, half is carried below 18 cm⁻¹ and nine tenths below 158, and the lowest three branches carry 70%. With tunnelling, the conductivity within such a grain is 0.20 W/(m K) along a, 0.17 along b and 0.19 along c. Tunnelling isn't calculated again for the mean values without four-phonon scattering and with one isotope of each element, but is held at 0.12 W/(m K).", "By the fitted force constants, the lowest optical mode at Γ is 26 cm⁻¹, with 67% of its kinetic energy on Br (25% on Br4 and 22% on Br3) and 25% on Hf; and the lowest mode of the waves that double the cell, at q = (0, 0, 1/2), is 16 cm⁻¹, moving the atoms mostly along b, with 61% of its kinetic energy on Br (16% on Br3 and 15% on Br4) and 29% on Hf. Under 40 cm⁻¹ the fit can be off by tens of cm⁻¹, and can hide a weak instability. A mode can be low because its atoms are heavy, so these shares needn't show which atom is held most loosely.", "At 600 K its phonons are strongly damped. Heat then also shifts their frequencies, which is left out, and can change the value by a third or more.", "A separate calculation of its harmonic spectrum, by frozen waves, found no imaginary mode at its own wavevectors."]}, "run_times": {"this_property": ["Drawing of randomly displaced supercells: 1 s on 4 vCPUs (AMD EPYC).", "r²SCAN+rVV10 single point, 74 runs: from 8 s (72 atoms, 1 k-point) to 32 s (120 atoms, 2 k-points) on 16 vCPUs (AMD EPYC), summing to 23 min.", "r²SCAN DFPT permittivity and Born charges with their ground state (24 atoms, 12 k-points, further k-points of its own for the field's response): 36 s on 16 vCPUs (AMD EPYC).", "phono3py and FourPhonon, phonon Boltzmann transport with three-phonon scattering and randomly sampled four-phonon processes, after a fit of force constants to given forces (24 atoms, 225 three-phonon q-points): 7.0 min on 16 vCPUs (AMD EPYC).", "Together these used 8.1 vCPU-hours."]}}